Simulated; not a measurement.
{"formula": "K2S3", "space_group": "Cmc2_1", "property": "Bader charges", "method": {"name": "r²SCAN+rVV10, with Bader's analysis of the density", "program": "our DFT code", "known_error": "In our tests on over 100 crystals, our DFT code's and VASP's mean charges of an element differed by 0.01 e in the median, and by about 0.3 e at most, in perchlorates, where our DFT code's match a calculation with all the electrons."}, "notes": ["Sites are numbered by element in the order of the structure's list, and are given only where an element's atoms differ by 0.05 e or more.", "A Bader charge is not an oxidation state: in a salt it's usually smaller, and in an alloy it also counts how the atoms share the space.", "Our own script averages the atoms' charges, and gives any maximum of the density on a bond between two like atoms of a non-metal or metalloid to those atoms.", "The remaining notes are on the crystal's structure and ground state.", "The gap in r²SCAN+rVV10 is typically 20 to 30% too narrow, by our tests."], "caution": "The crystal's structure or ground state is in some doubt; see the notes after the results.", "values": {"mean_charges_e": {"K": 0.81, "S": -0.54}, "charges_of_unlike_sites_e": {"S1": -0.2, "S2": -0.71}, "mean_basin_volumes_Å3": {"K": 21.0, "S": 29.9}}, "structure": {"cell": {"a": 7.263, "b": 9.904, "c": 7.325}, "sites": [["K", "4a", 0, 0.077, 0], ["K", "4a", 0, 0.395, 0.2266], ["S", "4a", 0, 0.2956, 0.6811], ["S", "8b", 0.2298, 0.341, 0.8424]], "relaxed_in": "r²SCAN+rVV10", "starting_structure": "a measured one from the Crystallography Open Database"}, "ground_state": {"method": "r²SCAN+rVV10", "program": "our DFT code", "energy_above_hull_meV_per_atom": 0, "magnetic_order": "none"}, "notes_on_the_results": {"notes": ["The remaining notes are on the crystal's structure and ground state.", "Learned potentials relaxed some other structures of this formula and put them higher, and DFT didn't calculate them, so one may still be lower."]}, "run_times": {"this_property": ["Our DFT code, r²SCAN+rVV10 single point with Bader charges (10 atoms, 144 k-points): 18 s on 4 vCPUs (AMD EPYC)."]}}